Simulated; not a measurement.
{"formula": "HfRuP", "space_group": "Pnma", "property": "Mössbauer parameters", "of": {"nucleus": "99Ru"}, "method": {"name": "r²SCAN", "program": "dft", "known_error": "In our tests its isomer shifts missed 11 measured ones by 0.06 mm/s on average, of a range of 1.9."}, "notes": ["The parameters are for atoms at rest. Velocities are for the γ ray of 89.4 keV. The coupling is eQVzz, for the excited level's tabulated quadrupole moment Q of +231 mb (Stone, IAEA, INDC(NDS)-0833, 2021).", "The isomer shift is against Ru metal, from the density at the nucleus by a straight line that is fitted to the measured shifts of 11 sites. Four of those are complex ions, which we calculated in salts of our own choice. We haven't compared this nucleus's calculated couplings with measured ones.", "Spin–orbit coupling is left out, which can move the gradients at and beside Hf. In our tests it moved some heavy elements' by next to nothing, and Bi's in Bi₂Se₃ by over half."], "values": {"sites": {"Ru": {"isomer_shift_mm_per_s": -0.39, "quadrupole_coupling_mm_per_s": 0.34, "Vzz_1e21_V_per_m2": 4.34, "asymmetry": 0.09, "Vzz_axis": "towards a neighbouring P"}}}, "structure": {"cell": {"a": 6.37, "b": 3.852, "c": 7.297}, "sites": [["Hf", "4c", 0.0238, 0.25, 0.1804], ["Ru", "4c", 0.1539, 0.25, 0.5602], ["P", "4c", 0.2734, 0.25, 0.8769]], "relaxed_in": "r²SCAN", "starting_structure": "a calculated one from the Alexandria database"}, "ground_state": {"method": "r²SCAN", "program": "dft", "energy_above_hull_meV_per_atom": 0, "magnetic_order": "none"}, "notes_on_the_results": {"notes": ["By Löwdin's projections, Ru's d orbitals hold 7.48 electrons, and dxy + dx²−y² − (dxz + dyz)/2 − dz² is +0.09, with z along the axis of Vzz. These counts move charge from anions to cations, so they compare only between sites with like neighbours, and to about 0.03 electron. A positive imbalance makes Vzz more positive, but uneven p orbitals, which aren't counted, often outweigh it."]}, "run_times": {"this_property": ["r²SCAN single point with electric field gradients (12 atoms, 1,008 k-points): 17 s on 16 vCPUs (AMD EPYC).", "r²SCAN single point with electric field gradients (12 atoms, 500 k-points): 28 s on 4 vCPUs (Intel Xeon).", "r²SCAN single point (12 atoms, 500 k-points): 44 s on 4 vCPUs (AMD EPYC).", "Together these used 9.3 vCPU-minutes."]}}